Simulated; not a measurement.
{"formula": "FePO4", "space_group": "P2_1/c", "property": "phonon spectrum", "method": {"name": "harmonic phonons by finite displacements in r²SCAN+U", "program": "The DFT code for the forces and phonopy 4.13 for the interpolation, with our own scripts for the force constants and sums", "known_error": "In our tests of r²SCAN on magnetic insulators, mostly with a U, the highest optical frequency at Γ, without any longitudinal shift, was typically 1% from the measured one and at worst 35% (17 crystals), and the entropy, which lacks the spins' part, up to 22% too low (4)."}, "notes": ["The force constants are from frozen waves at 8 distinct wavevectors, on a superlattice that is at least 11 Å across.", "The LO–TO splitting is from Born charges and ε∞ found by perturbation theory with PBEsol+U, on the crystal as relaxed in PBEsol+U, with a U of 3.5 eV on Fe, so the longitudinal modes and the highest frequency are less sure than the rest.", "The optical frequencies at Γ are without the shift of the longitudinal modes.", "The sums over the modes are given whether or not the crystal survives to each temperature, and leave out anharmonicity, thermal expansion and the spins' part.", "An instability between the calculated wavevectors could be missed, as could a weak one to a uniform strain.", "The Debye temperature is that of a Debye spectrum with the same mean frequency, and can lie far from the usual one, which rests on the sound waves.", "Wavevectors q are in the reciprocal axes of the conventional cell.", "The remaining notes are on the crystal's structure and ground state.", "A real form can lie above another if it is made at high pressure or temperature. DFT can also misrank two forms, as r²SCAN puts rutile above anatase, and hcp Co above bcc.", "In our tests on oxides, the gap in r²SCAN with a U missed measured ones by 0.5 eV on average, and was about as often too wide as too narrow.", "r²SCAN+U can choose the wrong magnetic order, or give one to a crystal that really has none."], "caution": "Some of these results are doubtful; see the notes after them.", "values": {"has_imaginary_modes": false, "highest_frequency_cm-1": 1226, "optical_frequencies_at_gamma_cm-1": [91, 93, 109, 109, 112, 127, 135, 137, 144, 144, 177, 178, 181, 190, 199, 199, 207, 214, 221, 234, 260, 273, 288, 298, 298, 321, 331, 341, 352, 352, 355, 358, 374, 382, 401, 411, 422, 436, 457, 458, 469, 533, 537, 541, 550, 584, 596, 602, 609, 624, 640, 643, 644, 881, 883, 939, 953, 1047, 1047, 1048, 1057, 1059, 1066, 1077, 1079, 1083, 1152, 1178, 1206], "highest_longitudinal_frequency_at_gamma_cm-1": 1224, "frequencies_at_zone_boundary_cm-1": {"q = (1/2, 0, 0)": [49, 56, 73, 98, 108, 112, 124, 130, 133, 137, 142, 154, 173, 175, 190, 196, 197, 198, 210, 218, 220, 221, 238, 269, 280, 294, 302, 306, 308, 317, 329, 338, 350, 350, 360, 364, 379, 391, 410, 416, 445, 454, 457, 469, 536, 539, 545, 552, 591, 597, 609, 613, 628, 632, 638, 647, 889, 895, 948, 997, 1051, 1051, 1052, 1057, 1069, 1072, 1075, 1077, 1154, 1155, 1180, 1206], "q = (0, 0, 1/2)": [55, 55, 82, 82, 104, 104, 117, 117, 119, 119, 131, 131, 155, 155, 182, 182, 196, 196, 215, 215, 227, 227, 236, 236, 279, 279, 301, 301, 322, 322, 350, 350, 356, 356, 385, 385, 397, 397, 419, 419, 439, 439, 474, 474, 537, 537, 542, 542, 595, 595, 606, 606, 631, 631, 647, 647, 893, 893, 946, 946, 1047, 1047, 1056, 1056, 1066, 1066, 1079, 1079, 1167, 1167, 1205, 1205], "q = (0, 1/2, 1/2)": [55, 55, 88, 88, 105, 105, 120, 120, 127, 127, 130, 130, 151, 151, 165, 165, 195, 195, 209, 209, 235, 235, 251, 251, 290, 290, 302, 302, 329, 329, 347, 347, 350, 350, 371, 371, 400, 400, 406, 406, 439, 439, 474, 474, 537, 537, 541, 541, 600, 600, 604, 604, 638, 638, 644, 644, 890, 890, 943, 943, 1051, 1051, 1058, 1058, 1072, 1072, 1077, 1077, 1137, 1137, 1221, 1221], "q = (0, 1/2, 0)": [62, 62, 84, 84, 108, 108, 113, 113, 133, 133, 143, 143, 149, 149, 165, 165, 186, 186, 209, 209, 218, 218, 245, 245, 276, 276, 318, 318, 335, 335, 348, 348, 355, 355, 378, 378, 391, 391, 407, 407, 445, 445, 485, 485, 533, 533, 546, 546, 591, 591, 608, 608, 637, 637, 644, 644, 881, 881, 946, 946, 1052, 1052, 1058, 1058, 1068, 1068, 1078, 1078, 1134, 1134, 1225, 1225], "q = (1/2, 0, 1/2)": [67, 67, 91, 91, 120, 120, 127, 127, 136, 136, 138, 138, 174, 174, 187, 187, 198, 198, 208, 208, 228, 228, 245, 245, 292, 292, 302, 302, 308, 308, 338, 338, 354, 354, 372, 372, 381, 381, 415, 415, 446, 446, 465, 465, 534, 534, 549, 549, 594, 594, 602, 602, 634, 634, 644, 644, 899, 899, 969, 969, 1051, 1051, 1057, 1057, 1070, 1070, 1080, 1080, 1154, 1154, 1186, 1186], "q = (1/2, 1/2, 1/2)": [69, 69, 83, 83, 117, 117, 118, 118, 127, 127, 158, 158, 159, 159, 173, 173, 207, 207, 224, 224, 229, 229, 249, 249, 297, 297, 299, 299, 313, 313, 336, 336, 352, 352, 354, 354, 392, 392, 411, 411, 452, 452, 459, 459, 529, 529, 548, 548, 599, 599, 608, 608, 628, 628, 649, 649, 904, 904, 957, 957, 1049, 1049, 1052, 1052, 1071, 1071, 1078, 1078, 1132, 1132, 1211, 1211], "q = (1/2, 1/2, 0)": [74, 74, 93, 93, 104, 104, 120, 120, 127, 127, 149, 149, 167, 167, 181, 181, 207, 207, 214, 214, 228, 228, 253, 253, 288, 288, 305, 305, 311, 311, 336, 336, 340, 340, 368, 368, 396, 396, 402, 402, 452, 452, 466, 466, 528, 528, 550, 550, 596, 596, 608, 608, 633, 633, 647, 647, 892, 892, 966, 966, 1046, 1046, 1055, 1055, 1069, 1069, 1082, 1082, 1130, 1130, 1213, 1213]}, "dispersion_cm-1": {"(ζ, 0, 0)": {"ζ = 0": [0, 0, 0, 91, 93, 109, 110, 112, 127, 135, 137, 144, 145, 177, 178, 181, 190, 199, 200, 207, 214, 221, 235, 260, 273, 288, 298, 298, 321, 331, 351, 352, 352, 358, 374, 382, 401, 406, 411, 422, 436, 457, 458, 469, 533, 537, 542, 550, 584, 596, 602, 609, 624, 640, 644, 647, 883, 894, 939, 953, 1047, 1048, 1057, 1059, 1061, 1077, 1079, 1083, 1152, 1171, 1206, 1206], "ζ = 1/4*": [40, 50, 70, 101, 106, 107, 114, 118, 126, 126, 140, 147, 166, 169, 187, 192, 198, 198, 205, 208, 214, 217, 236, 267, 278, 282, 298, 299, 318, 323, 344, 346, 353, 359, 371, 374, 385, 395, 416, 416, 443, 449, 465, 465, 529, 537, 542, 553, 593, 598, 606, 607, 633, 633, 639, 647, 886, 894, 944, 974, 1048, 1048, 1055, 1060, 1065, 1072, 1077, 1081, 1152, 1177, 1184, 1204], "ζ = 1/2": [49, 56, 73, 98, 108, 112, 124, 130, 133, 137, 142, 154, 173, 175, 190, 196, 197, 198, 210, 218, 220, 221, 238, 269, 280, 294, 302, 306, 308, 317, 329, 338, 350, 350, 360, 364, 379, 391, 410, 416, 445, 454, 457, 469, 536, 539, 545, 552, 591, 597, 609, 613, 628, 632, 638, 647, 889, 895, 948, 997, 1051, 1051, 1052, 1057, 1069, 1072, 1075, 1077, 1154, 1155, 1180, 1206]}, "(0, ζ, 0)": {"ζ = 0": [0, 0, 0, 91, 93, 109, 109, 112, 127, 135, 137, 144, 145, 177, 178, 181, 190, 199, 201, 207, 221, 223, 234, 260, 273, 288, 298, 312, 331, 337, 341, 352, 355, 358, 368, 374, 382, 401, 411, 423, 436, 457, 469, 498, 533, 537, 541, 550, 585, 596, 602, 609, 633, 640, 643, 644, 881, 883, 939, 953, 1047, 1047, 1057, 1059, 1066, 1072, 1079, 1083, 1101, 1178, 1206, 1224], "ζ = 1/4*": [34, 48, 62, 87, 96, 107, 116, 118, 119, 129, 137, 152, 153, 166, 168, 174, 180, 194, 205, 211, 218, 227, 239, 248, 272, 284, 312, 314, 333, 339, 340, 351, 355, 356, 372, 376, 384, 402, 407, 416, 438, 453, 474, 494, 533, 535, 543, 549, 586, 598, 602, 609, 634, 641, 641, 645, 881, 882, 941, 951, 1049, 1050, 1058, 1058, 1066, 1071, 1078, 1080, 1111, 1162, 1215, 1226], "ζ = 1/2": [62, 62, 84, 84, 108, 108, 113, 113, 133, 133, 143, 143, 149, 149, 165, 165, 186, 186, 209, 209, 218, 218, 245, 245, 276, 276, 318, 318, 335, 335, 348, 348, 355, 355, 378, 378, 391, 391, 407, 407, 445, 445, 485, 485, 533, 533, 546, 546, 591, 591, 608, 608, 637, 637, 644, 644, 881, 881, 946, 946, 1052, 1052, 1058, 1058, 1068, 1068, 1078, 1078, 1134, 1134, 1225, 1225]}, "(0, 0, ζ)": {"ζ = 0": [0, 0, 0, 91, 93, 109, 110, 112, 127, 135, 137, 145, 150, 177, 178, 181, 190, 199, 199, 207, 214, 221, 242, 260, 273, 288, 298, 302, 321, 331, 352, 352, 352, 358, 373, 382, 401, 411, 411, 422, 436, 457, 458, 473, 533, 537, 541, 550, 584, 596, 604, 609, 624, 640, 644, 650, 883, 901, 939, 953, 1047, 1048, 1052, 1057, 1059, 1077, 1079, 1083, 1152, 1176, 1197, 1206], "ζ = 1/4*": [32, 42, 69, 77, 98, 106, 109, 116, 118, 133, 134, 141, 148, 170, 179, 185, 188, 196, 202, 216, 223, 226, 240, 244, 275, 284, 299, 303, 322, 326, 350, 352, 355, 357, 378, 383, 396, 406, 414, 423, 437, 445, 468, 474, 535, 537, 540, 547, 589, 596, 605, 608, 625, 637, 645, 649, 886, 899, 941, 951, 1047, 1048, 1053, 1057, 1061, 1073, 1078, 1081, 1157, 1174, 1200, 1206], "ζ = 1/2": [55, 55, 82, 82, 104, 104, 117, 117, 119, 119, 131, 131, 155, 155, 182, 182, 196, 196, 215, 215, 227, 227, 236, 236, 279, 279, 301, 301, 322, 322, 350, 350, 356, 356, 385, 385, 397, 397, 419, 419, 439, 439, 474, 474, 537, 537, 542, 542, 595, 595, 606, 606, 631, 631, 647, 647, 893, 893, 946, 946, 1047, 1047, 1056, 1056, 1066, 1066, 1079, 1079, 1167, 1167, 1205, 1205]}}, "density_of_states": {"bin_width_cm-1": 100, "percent_of_modes": [6, 19, 12, 16, 9, 8, 8, 0, 2, 3, 11, 3, 2]}, "mean_frequency_cm-1": 488, "mean_frequency_by_element_cm-1": {"Fe": 269, "P": 642, "O": 505}, "debye_temperature_of_the_mean_frequency_K": 936, "widest_gap_cm-1": 229, "branch_groups": [{"branches": 40, "range_cm-1": [0, 423], "kinetic_energy_percent": {"O": 65, "Fe": 27}}, {"branches": 4, "range_cm-1": [433, 498], "kinetic_energy_percent": {"O": 88}}, {"branches": 4, "range_cm-1": [526, 554], "kinetic_energy_percent": {"O": 57, "P": 37}}, {"branches": 4, "range_cm-1": [584, 614], "kinetic_energy_percent": {"O": 55, "P": 36}}, {"branches": 4, "range_cm-1": [624, 652], "kinetic_energy_percent": {"O": 64, "P": 29}}, {"branches": 4, "range_cm-1": [881, 997], "kinetic_energy_percent": {"O": 69, "P": 30}}, {"branches": 8, "range_cm-1": [1041, 1084], "kinetic_energy_percent": {"O": 77, "P": 23}}, {"branches": 4, "range_cm-1": [1101, 1226], "kinetic_energy_percent": {"O": 68, "P": 32}}], "zero_point_energy_meV_per_atom": 90.8, "vibrational_free_energy_meV_per_atom": {"50 K": 91, "100 K": 89, "200 K": 81, "298 K": 67, "600 K": -7, "1000 K": -157}, "vibrational_entropy_J_per_K_mol_atoms": {"50 K": 1.1, "100 K": 4.2, "200 K": 10.9, "298 K": 16.7, "600 K": 30.0, "1000 K": 41.6}, "isochoric_heat_capacity_J_per_K_mol_atoms": {"50 K": 2.5, "100 K": 6.7, "200 K": 12.7, "298 K": 16.3, "600 K": 21.5, "1000 K": 23.5}, "isochoric_specific_heat_at_298_K_J_per_g_K": 0.65, "mean_on_site_force_constant_N_per_m": {"Fe": 316, "P": 984, "O": 355}, "rms_displacement_along_one_axis_at_298_K_Å": null, "rms_displacement_along_one_axis_at_0_K_Å": null, "rms_displacement_by_axis_at_298_K_Å": null}, "measured": ["Measured on FePO4 (P3121): standard entropy 122.2 J/(mol K) (298.15 K, PPMS calorimetry).", "Measured on FePO4 (P3121): standard entropy 122.2 J/(mol K), or 20.37 J/(K·mol of atoms) (298.15 K, PPMS calorimetry)."], "structure": {"cell": {"a": 5.546, "b": 7.476, "c": 9.274, "beta": 120.07}, "sites": [["Fe", "4e", 0.1715, 0.1919, 0.0603], ["P", "4e", 0.1852, 0.5435, 0.2715], ["O", "4e", 0.0138, 0.1395, 0.3891], ["O", "4e", 0.0462, 0.5253, 0.3829], ["O", "4e", 0.2455, 0.145, 0.737], ["O", "4e", 0.4527, 0.6505, 0.3716]], "relaxed_in": "r²SCAN+U (U = 2.5 eV on Fe)", "starting_structure": "a measured one from the Crystallography Open Database"}, "ground_state": {"method": "r²SCAN+U", "program": "dft", "energy_above_hull_meV_per_atom": 11, "magnetic_order": "antiferromagnetic"}, "notes_on_the_results": {"notes": ["No mode is imaginary at the wavevectors that were calculated. Between them the interpolation dips to 7i cm⁻¹ in a few modes, which is probably its own error.", "The zone's boundary is listed only where a wave doubles the cell. The softest mode there has 56% of its kinetic energy on O, 33% on Fe and 11% on P. O moves furthest.", "The displacements are unsettled and may be far off, and the sums at 50 to 200 K are less sure than the rest, since they rest on the longest waves, which the interpolation makes too soft.", "The forces are those of its calculated antiferromagnetic order at 0 K.", "The dispersion's lines are in the reciprocal axes of the conventional cell, and run from Γ up to the wave that doubles the primitive cell. A point with * is interpolated, which is least sure for the lowest branches, and can make a real mode imaginary. At ζ = 0 the longitudinal modes have their shift for that direction. Here the interpolation may well make the lowest modes too soft.", "The remaining notes are on the crystal's structure and ground state.", "The crystal lies 11 meV per atom above another structure of this formula, one from the Materials Project in space group P-1."]}, "run_times": {"this_property": ["r²SCAN+U single point, 165 runs (spin-polarised): from 29 s (48 atoms, 32 k-points) to 2.5 min (96 atoms, 16 k-points) on 16 vCPUs (AMD EPYC), summing to 3.2 h.", "PBEsol+U single point, 2 runs (48 atoms, spin-polarised): 16 s (18 k-points) and 45 s (64 k-points) on 16 vCPUs (AMD EPYC).", "PBEsol+U relaxation (48 atoms, 18 k-points, spin-polarised, 6 steps): 24 s on 16 vCPUs (AMD EPYC).", "PBEsol+U single point with band energies, 2 runs (48 atoms, 64 k-points, spin-polarised): 68 s (bands at 35 k-points) and 82 s (bands at 70 k-points) on 16 vCPUs (AMD EPYC).", "PBEsol+U DFPT permittivity and Born charges with their ground state (48 atoms, 24 k-points, 32-point k-mesh for the field's response in a reduced basis, spin-polarised): 11 min on 32 vCPUs (AMD EPYC).", "phonopy, phonon spectrum and thermal properties from given force constants (24 atoms): 8 s on 4 vCPUs (AMD EPYC).", "phonopy, phonon density of states from given force constants (24 atoms): 4 s on 4 vCPUs (AMD EPYC).", "phonopy, phonon dispersion from given force constants (24 atoms): 2 s on 4 vCPUs (AMD EPYC).", "Together these used 58 vCPU-hours."]}}